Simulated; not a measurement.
{"formula": "Y5Te6", "space_group": "C2/m", "property": "optical response and colour of a metal", "method": {"name": "r²SCAN+rVV10", "program": "dft", "known_error": "In our tests on 21 metals, its reflectance near 633 nm missed the measured one by 4 percentage points in the median, but by 19 to 28 in copper, TiN and AuAl₂, and in an earlier test by 38 in VN."}, "notes": ["The spectrum is that of independent particles, without local fields or spin–orbit coupling. The free electrons' damping isn't calculated, but taken as 0.1 eV. The transitions between bands are smeared by 0.1 eV, and their lifetimes, which would smooth peaks and dips, are left out.", "A reflectance is a flat surface's at normal incidence, and the colour is that of its mirror reflection in daylight. They and ε are means over polarisations. The film is free-standing and has that mean ε, and the sunlight is AM1.5G. The sphere is far smaller than the wavelength, and a value for a range is a mean over photon energy. The dip is the lowest clear local minimum from 390 to 750 nm, and its place is only rough.", "The lowest plasmon is taken as the first energy at which ε₁ rises through zero with an ε₂ under 2, or under 5 if that zero is sharp. The strongest peak of energy loss can lie far higher."], "structure": {"cell": {"a": 7.476, "b": 12.916, "c": 7.481, "beta": 109.54}, "sites": [["Y", "2a", 0, 0, 0], ["Y", "4g", 0, 0.3312, 0], ["Y", "4h", 0, 0.1643, 0.5], ["Te", "4i", 0.2582, 0, 0.7452], ["Te", "8j", 0.2423, 0.338, 0.7432]], "relaxed_in": "r²SCAN+rVV10", "starting_structure": "a calculated one from the Alexandria database"}, "values": {"unscreened_plasma_energy_of_free_electrons_eV": 3.83, "least_unscreened_plasma_energy_over_polarisations_eV": 3.5, "polarisation_of_plasmon_and_onset": "in the direction in which the crystal conducts best", "lowest_plasmon_eV": 1.59, "interband_onset_eV": null, "width_of_clear_window_above_plasmon_eV": 0.34, "reflectance_percent": {"450 nm": 24, "550 nm": 20, "633 nm": 12, "650 nm": 10}, "permittivity_at_633_nm": {"ε1": 3.8, "ε2": 1.3}, "dip_in_reflectance": {"wavelength_nm": 720, "reflectance_percent": 6}, "interband_ε2": {"0.5 eV": 14, "0.75 eV": 13, "1 eV": 4.6, "1.25 eV": 2.1, "1.5 eV": 1.3, "2 eV": 1.1, "3 eV": 4.6, "5 eV": 8.4}, "colour_CIELAB": {"L*": 51, "a*": -7, "b*": -9, "C*": 12}, "sunlight_absorbed_by_an_opaque_piece_percent": 60, "daylight_through_a_10_nm_film_percent": 74, "width_of_hyperbolic_range_eV": 0.0, "absorption_of_a_small_sphere_in_water_um2_per_um3": {"400 to 700 nm": 7.7, "700 to 1350 nm": 24}, "mean_interband_ε2_from_800_to_2500_nm": 7.9}, "ground_state": {"method": "r²SCAN+rVV10", "program": "dft", "energy_above_hull_meV_per_atom": 0, "magnetic_order": "none"}, "notes_on_the_results": {"notes": ["The free electrons' plasma energy is 3.83 eV (4.2 at 40° from c, 3.7 along b and 3.5 at 20° from a). The plasmon is given for light polarised in the direction in which the crystal conducts best. With the transitions between bands, the lowest plasmon lies at 1.59 eV, where that polarisation's ε₁ rises through zero and ε₂, with the free electrons' part, is 1.3.", "Up to 8 eV, the mean ε₂ of the transitions between bands has local peaks of 24 at 0.6 eV and 9.2 at 5.7 eV. For light polarised in the direction in which the crystal conducts best, the ε₂ of the transitions between bands is already over 1 at 0.3 eV, the lowest energy that is looked at, so no onset is given. But it falls under 1 higher up. Counting only energies below 5 eV, it stays there longest from 1.41 eV, and that stretch ends at 1.93 eV. It stays under 1 from the plasmon up to 1.93 eV, which is a clear window of 0.34 eV.", "Between 0.5 and 5 eV, a small sphere of it in water absorbs with its most prominent peak at 1.38 eV, where its cross-section for each volume is 68 μm² per μm³ and ε is −3.2 + 1.8i. The sphere's plasmon needs ε₁ near −3.5 and a small ε₂.", "From 6.05 eV to 6.13 eV, ε₁ is negative for one polarisation and positive for another. But to count as hyperbolic it has to be larger in size than ε₂ in both, and no such range is 0.05 eV wide. Within that stretch it comes nearest at 6.09 eV, where ε is −0.16 + 8.2i at 37° from a and 0.17 + 8.6i at 18° from c."]}, "run_times": {"this_property": ["r²SCAN+rVV10 single point with independent-particle optics (11 atoms, 192 k-points, 96-point k-mesh for the optics, 194 bands, k·p interpolation between the k-points): 68 s on 16 vCPUs (AMD EPYC)."]}}